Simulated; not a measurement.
{"material": "amorphous SiO₂/largely crystalline HfO₂ with an oxide layer of Eu, at 3.6×10¹⁴ cations/cm²", "family": "thinner and thicker dipole layers between amorphous silica and largely crystalline hafnia", "design": {"dopant": "Eu", "codopant": null, "share": 50, "cations": 4}, "added_cations_1e14_per_cm2": {"Eu": 3.63}, "method": "Learned potentials made this structure. NEP89 quenched the two films, and PET-MAD relaxed them, and then, with every mass set to 25 u, melted the middle of the stack at 5000 K, held it at 3200 K for 4.5 ps, cooled it to 1400 K in 9 ps and then to 100 K, and relaxed it. r²SCAN in VASP at 420 eV (PAW, Γ point, dipole correction) then relaxed it for up to 12 steps, towards 0.12 eV/Å. Atoms tagged 0 stayed where the potentials put them, and those tagged 2 moved as one body. A threshold shift is the vacuum step of a blank, which is the same stack with a layer of HfO₂, less this stack's. The learned potential is poor for open 4f shells, so it melted Y in place of Eu, and only the DFT relaxation tells the two apart. There Eu is trivalent, with its 4f electrons held in the core, so their levels are left out of the gap. Our DFT code has no PAW file of Eu, Gd or Yb with 4f in the core, so VASP calculated these cells. The undoped ones are our DFT code's. The blank's layer has as many cations as this one. What HSE06 adds to the blank is taken from a blank with eight. No cell was tested for whether bonds still join the silica to the hafnia.", "check_against_measurements": "At this dose the method failed its check. With La, Al and Y, mean shifts from the blank were 0.165 V off, where predicting no shift gives 0.166, though the three came out in the measured order. From the stack with no layer, which wasn't the check's zero, they were 0.05 V off. The measured values were interpolated or scaled from other doses, and the other elements and quantities are unchecked at this one. No measured shift was compared for Eu.", "limits": "There is no silicon channel, gate metal or fixed charge, and the layer was put at the interface by hand. The potentials have no explicit long-range electrostatics. PET-MAD's energies favour large dipoles more than r²SCAN's do, so it probably exaggerates differences between layers. The slab's free faces can set its gap. The melt's height is fixed by an assumed volume for each oxide, which the added thickness mostly repeats.", "note": "This is one small glass. Its step scatters from glass to glass by 0.6 to 1.2 V, depending on the layer, so only the mean of many is a prediction. A state's shares are of its weight inside VASP's PAW spheres, and another division would give other shares.", "zero_of_the_shifts": "The blank only adds HfO₂ to HfO₂, which should shift nothing, yet its vacuum step lies 0.21 ± 0.05 V from that of the stack with no layer, for an unknown cause. So the zero of these shifts is unsure by about that much, and those from the blank were mostly more negative than the measured ones.", "threshold_shift_of_all_cells_V": {"mean": -0.26, "standard_error": 0.078, "cells": 127, "mean_from_the_stack_with_no_layer": -0.049}, "r2SCAN": {"vacuum_step_hafnia_less_silica_eV": -1.874, "slab_gap_eV": 3.485, "highest_filled_state_shares": {"O": 0.91, "Si": 0.0, "Hf": 0.08, "Eu": 0.01}, "lowest_empty_state_shares": {"O": 0.14, "Si": 0.0, "Hf": 0.86, "Eu": 0.0}, "threshold_shift_V": 0.172, "largest_force_left_eV_per_angstrom": 0.302, "dopants": {"Eu": {"effective_coordination_number": 4.91, "oxygen_bond_angstrom": 2.285, "share_of_its_oxygens_on_Si": 0.27, "share_of_its_oxygens_on_Hf": 0.67}}, "Si_O_Si_bridges": 46, "oxygens_on_one_Si": 4, "O_O_bonds": 0}, "structure_from_the_learned_potentials": {"cell_angstrom": [10.5, 10.5, 28.0], "elements": "O Si Si O O Si Si O O Si O O Si O O O O O Si O O O O O O O O O Si O O Si O O O Si Si O O O Si O O O Si O O Si O O Si Si Si O Si O O O O Si O O Si Si Si O Si Si O O O O O O Hf O Hf Hf O O O O Hf Hf O Hf O O O O O O Hf Hf O O Hf Hf O O Hf O O Hf Hf O O O O Hf Hf O O Hf O O Hf O O O O O Hf O O Hf O Hf O Hf O O O O Hf O O O Hf O O O O Hf O O O Eu Eu O O Eu Eu O", "tags": "0111010000010110100011110101010100000000111101111010001110010101110110011122112221212211122212112211221222211112112111221212121112222212112211211111111111", "positions_angstrom": [[0.079, 10.281, 7.763], [8.731, 3.71, 11.341], [6.774, 5.659, 10.778], [1.082, 3.722, 9.912], [1.404, 2.57, 7.559], [6.768, 3.292, 9.231], [5.028, 10.358, 7.127], [2.867, 2.865, 5.449], [10.083, 4.404, 7.783], [9.795, 4.608, 6.171], [2.537, 8.238, 8.531], [8.29, 3.182, 9.857], [1.362, 2.436, 5.938], [8.996, 8.341, 11.767], [4.668, 0.341, 11.218], [9.0, 10.304, 5.604], [7.688, 6.857, 10.169], [5.268, 10.115, 8.706], [1.043, 3.939, 8.359], [8.203, 4.44, 5.82], [8.71, 9.14, 9.258], [5.571, 6.308, 11.598], [1.3, 1.904, 11.742], [0.736, 8.808, 10.382], [4.459, 1.349, 6.824], [10.368, 10.385, 12.413], [0.972, 0.906, 5.547], [4.388, 8.286, 10.346], [0.024, 10.211, 6.126], [1.936, 4.516, 12.149], [4.045, 9.175, 6.594], [5.147, 1.854, 11.678], [6.815, 3.069, 7.603], [0.403, 8.743, 5.604], [2.076, 5.134, 7.964], [9.358, 0.05, 8.815], [3.682, 5.298, 8.186], [0.218, 3.483, 5.411], [10.279, 6.094, 5.721], [7.656, 1.917, 5.484], [4.141, 6.807, 10.995], [0.713, 8.103, 13.133], [7.472, 4.613, 11.831], [3.77, 2.611, 12.213], [0.621, 7.326, 6.344], [3.784, 5.705, 9.794], [6.198, 1.876, 12.891], [5.217, 9.655, 10.268], [6.697, 9.284, 10.868], [2.228, 7.192, 6.134], [0.056, 8.809, 11.867], [4.264, 2.882, 6.295], [7.805, 0.562, 6.349], [8.265, 0.832, 7.894], [10.339, 1.283, 11.569], [5.769, 2.442, 10.222], [6.341, 4.848, 9.442], [6.435, 10.212, 6.345], [4.238, 3.925, 7.552], [0.943, 4.957, 10.965], [4.31, 6.599, 7.432], [1.13, 6.371, 10.211], [3.308, 7.849, 7.143], [2.227, 2.952, 12.595], [1.153, 7.697, 9.238], [9.91, 0.906, 10.059], [7.058, 3.302, 6.032], [7.992, 8.4, 10.496], [3.187, 6.997, 12.246], [5.545, 3.432, 5.416], [0.199, 7.421, 7.929], [9.206, 2.342, 12.152], [6.675, 1.779, 16.816], [8.4, 5.549, 17.43], [4.21, 3.757, 21.063], [0.328, 3.76, 22.538], [6.904, 9.342, 18.856], [4.563, 7.809, 16.9], [5.626, 5.512, 20.581], [3.096, 5.506, 20.775], [2.77, 0.255, 22.586], [6.412, 8.814, 16.995], [6.874, 2.006, 22.164], [3.236, 5.539, 18.099], [8.348, 5.507, 20.776], [6.875, 9.005, 22.164], [9.212, 2.142, 16.272], [4.015, 3.605, 18.947], [6.887, 3.433, 18.732], [8.02, 7.255, 22.588], [5.579, 3.76, 22.536], [5.623, 2.01, 20.578], [8.577, 5.769, 15.431], [1.625, 9.004, 22.165], [7.1, 7.404, 19.175], [9.572, 3.656, 18.942], [1.625, 5.506, 22.166], [4.212, 7.257, 21.065], [3.181, 6.441, 16.233], [1.967, 9.853, 14.82], [1.625, 2.006, 22.164], [0.329, 0.259, 22.537], [3.566, 1.602, 17.377], [9.462, 3.757, 21.064], [9.461, 7.258, 21.064], [0.328, 7.261, 22.54], [0.374, 2.01, 20.58], [4.67, 8.422, 14.977], [5.296, 0.179, 18.941], [2.194, 0.134, 16.598], [10.427, 5.509, 18.311], [3.097, 9.006, 20.776], [8.429, 0.29, 18.863], [2.064, 2.27, 18.644], [8.02, 0.255, 22.586], [1.622, 4.231, 18.402], [0.222, 3.305, 15.486], [6.821, 6.345, 14.978], [2.77, 7.253, 22.588], [3.096, 2.008, 20.775], [3.035, 9.025, 17.421], [8.347, 9.007, 20.776], [6.777, 5.546, 18.665], [2.771, 3.756, 22.589], [1.159, 2.01, 16.835], [9.46, 0.257, 21.063], [4.08, 7.169, 18.99], [8.402, 2.184, 18.072], [1.605, 6.765, 18.311], [4.21, 0.257, 21.063], [5.578, 0.261, 22.537], [0.376, 5.511, 20.581], [8.347, 2.008, 20.774], [5.578, 7.26, 22.539], [1.058, 8.685, 18.583], [0.375, 9.01, 20.58], [8.175, 10.364, 14.578], [1.679, 0.268, 18.808], [6.875, 5.506, 22.165], [5.625, 9.01, 20.581], [9.856, 7.403, 18.976], [9.096, 7.661, 15.126], [8.021, 3.756, 22.588], [5.331, 2.046, 18.281], [1.661, 2.893, 14.124], [0.39, 9.508, 16.922], [9.91, 4.814, 11.446], [10.19, 9.452, 14.788], [6.926, 8.495, 14.832], [5.303, 5.721, 17.431], [8.991, 3.952, 14.525], [2.754, 7.728, 14.173], [7.551, 1.91, 14.623], [0.179, 5.107, 16.28]]}, "structure_after_r2SCAN": {"cell_angstrom": [10.5, 10.5, 28.0], "elements": "O Si Si O O Si Si O O Si O O Si O O O O O Si O O O O O O O O O Si O O Si O O O Si Si O O O Si O O O Si O O Si O O Si Si Si O Si O O O O Si O O Si Si Si O Si Si O O O O O O Hf O Hf Hf O O O O Hf Hf O Hf O O O O O O Hf Hf O O Hf Hf O O Hf O O Hf Hf O O O O Hf Hf O O Hf O O Hf O O O O O Hf O O Hf O Hf O Hf O O O O Hf O O O Hf O O O O Hf O O O Eu Eu O O Eu Eu O", "tags": "0111010000010110100011110101010100000000111101111010001110010101110110011122112221212211122212112211221222211112112111221212121112222212112211211111111111", "positions_angstrom": [[0.079, 10.281, 7.763], [8.814, 3.758, 11.285], [6.815, 5.647, 10.782], [1.055, 3.745, 9.913], [1.404, 2.57, 7.559], [6.83, 3.3, 9.204], [5.028, 10.358, 7.127], [2.867, 2.865, 5.449], [10.083, 4.404, 7.783], [9.795, 4.608, 6.171], [2.537, 8.238, 8.531], [8.361, 3.22, 9.814], [1.362, 2.436, 5.938], [8.995, 8.42, 11.809], [4.661, 0.319, 11.178], [9.0, 10.304, 5.604], [7.742, 6.855, 10.213], [5.268, 10.115, 8.706], [1.043, 3.939, 8.359], [8.203, 4.44, 5.82], [8.698, 9.153, 9.27], [5.594, 6.281, 11.579], [1.422, 1.916, 11.606], [0.691, 8.832, 10.323], [4.459, 1.349, 6.824], [10.482, 10.439, 12.316], [0.972, 0.906, 5.547], [4.444, 8.234, 10.279], [0.024, 10.211, 6.126], [1.969, 4.524, 12.111], [4.045, 9.175, 6.594], [5.216, 1.832, 11.541], [6.815, 3.069, 7.603], [0.403, 8.743, 5.604], [2.076, 5.134, 7.964], [9.358, 0.05, 8.815], [3.682, 5.298, 8.186], [0.218, 3.483, 5.411], [10.279, 6.094, 5.721], [7.656, 1.917, 5.484], [4.172, 6.773, 10.95], [0.795, 8.154, 13.063], [7.519, 4.583, 11.814], [3.889, 2.696, 11.987], [0.621, 7.326, 6.344], [3.81, 5.656, 9.783], [6.285, 1.856, 12.72], [5.223, 9.63, 10.248], [6.697, 9.267, 10.89], [2.228, 7.192, 6.134], [0.089, 8.849, 11.836], [4.264, 2.882, 6.295], [7.805, 0.562, 6.349], [8.265, 0.832, 7.894], [10.448, 1.323, 11.474], [5.843, 2.366, 10.093], [6.384, 4.846, 9.442], [6.435, 10.212, 6.345], [4.238, 3.925, 7.552], [0.978, 5.006, 10.946], [4.31, 6.599, 7.432], [1.179, 6.402, 10.19], [3.308, 7.849, 7.143], [2.367, 2.957, 12.439], [1.153, 7.714, 9.221], [9.938, 0.95, 10.001], [7.058, 3.302, 6.032], [8.007, 8.408, 10.513], [3.182, 6.972, 12.15], [5.545, 3.432, 5.416], [0.199, 7.421, 7.929], [9.332, 2.394, 12.084], [7.066, 1.817, 16.528], [8.794, 5.576, 17.103], [4.62, 3.769, 20.671], [0.738, 3.772, 22.145], [7.291, 9.351, 18.459], [4.994, 7.769, 16.547], [6.035, 5.524, 20.188], [3.506, 5.519, 20.383], [3.18, 0.268, 22.193], [6.755, 8.84, 16.621], [7.284, 2.018, 21.771], [3.639, 5.536, 17.781], [8.757, 5.519, 20.383], [7.284, 9.018, 21.771], [9.602, 2.03, 15.964], [4.416, 3.627, 18.597], [7.285, 3.467, 18.396], [8.429, 7.267, 22.195], [5.989, 3.772, 22.143], [6.033, 2.022, 20.186], [8.983, 5.875, 15.136], [2.035, 9.016, 21.773], [7.494, 7.425, 18.795], [9.974, 3.673, 18.557], [2.034, 5.518, 21.774], [4.621, 7.269, 20.672], [3.552, 6.381, 15.951], [2.27, 10.004, 14.529], [2.034, 2.018, 21.771], [0.739, 0.272, 22.144], [3.976, 1.668, 17.004], [9.872, 3.769, 20.671], [9.871, 7.27, 20.671], [0.738, 7.273, 22.147], [0.784, 2.023, 20.188], [4.965, 8.364, 14.639], [5.688, 0.199, 18.566], [2.642, 0.185, 16.296], [10.842, 5.554, 17.968], [3.507, 9.018, 20.383], [8.812, 0.296, 18.498], [2.461, 2.292, 18.316], [8.43, 0.268, 22.194], [2.023, 4.243, 18.04], [0.54, 3.316, 15.297], [7.238, 6.324, 14.581], [3.179, 7.266, 22.196], [3.506, 2.021, 20.382], [3.423, 8.981, 16.984], [8.756, 9.02, 20.383], [7.186, 5.56, 18.313], [3.18, 3.768, 22.197], [1.498, 1.98, 16.625], [9.87, 0.27, 20.67], [4.493, 7.205, 18.621], [8.781, 2.189, 17.75], [2.036, 6.763, 18.006], [4.62, 0.27, 20.67], [5.988, 0.273, 22.144], [0.785, 5.523, 20.189], [8.756, 2.02, 20.381], [5.988, 7.272, 22.146], [1.594, 8.706, 18.284], [0.785, 9.022, 20.187], [8.364, 10.47, 14.269], [2.27, 0.262, 18.532], [7.285, 5.518, 21.773], [6.035, 9.022, 20.188], [10.282, 7.418, 18.623], [9.376, 7.804, 14.971], [8.43, 3.768, 22.196], [5.718, 2.074, 17.946], [1.924, 2.809, 13.988], [0.834, 9.58, 16.739], [9.936, 4.917, 11.413], [10.393, 9.696, 14.724], [7.205, 8.527, 14.287], [5.714, 5.734, 17.081], [9.359, 3.996, 14.338], [2.87, 7.74, 14.115], [7.788, 2.034, 14.332], [0.578, 5.176, 15.966]]}, "run_times": ["melt and quench of 2 cells with the learned potential PET-MAD, 64 runs (154 atoms): 1,886 to 5,614 s each on 4 vCPUs (AMD EPYC, Intel Xeon).", "r²SCAN relaxation in VASP, 127 runs (154 atoms): 874 to 3,984 s each on 16 vCPUs (AMD EPYC, Intel Xeon).", "HSE06 single point in VASP, 4 runs (154 atoms): 1,485 to 1,872 s each on 16 vCPUs (AMD EPYC, Intel Xeon)."]}